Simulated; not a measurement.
{"formula": "CsCdAuS2", "space_group": "Cmme", "property": "an insulator's quasiparticle gap, as photoemission measures it", "method": {"name": "G₀W₀, starting from the crystal as relaxed in r²SCAN+rVV10", "program": "dft", "settings": {"start": "PBE"}, "as_run": ["G₀W₀ from PBE, by the DFT code, on the structure that r²SCAN+rVV10 relaxed in the DFT code, with the screening's full dependence on frequency and without spin–orbit coupling or phonons."], "by_quantity": ["band gap, least direct gap: G₀W₀ from PBE"], "in_general": "One step of many-body perturbation theory corrects a starting functional's band edges for screened exchange and correlation. Excitons, phonons and spin–orbit coupling, which usually lower absorption edges, are left out. Started from r²SCAN it averaged 0.1 eV above 24 simple solids' measured gaps, and started from HSE06 0.3, scattering by 0.2. From r²SCAN, shallow filled d levels left gaps too narrow, by 1.4 eV in CuCl and 0.5 in ZnO, probably partly because our basis is incomplete. The DFT code calculates the quasiparticle levels. Our own scripts extrapolate them in plane waves and k-points, interpolate the corrections onto the crystal's denser bands, and for heavy atoms may estimate spin–orbit coupling from its effect in r²SCAN.", "caveats": ["One step of GW depends on its start. From PBE it usually leaves gaps too narrow, most with shallow filled d levels, or where it more than doubles PBE's gap."]}, "notes": ["G₀W₀ from PBE, by the DFT code, on the structure that r²SCAN+rVV10 relaxed in the DFT code, with the screening's full dependence on frequency and without spin–orbit coupling or phonons."], "caution": "Some of these results are doubtful; see the notes after them.", "structure": {"cell": {"a": 6.532, "b": 13.949, "c": 6.056}, "sites": [["Cs", "4g", 0, 0.25, 0.2713], ["Cd", "4a", 0.25, 0, 0], ["Au", "4d", 0, 0, 0.5], ["S", "8m", 0, 0.1103, 0.7869]], "relaxed_in": "r²SCAN+rVV10", "starting_structure": "a measured one from the Crystallography Open Database"}, "values": {"band_gap_by_G₀W₀_from_PBE_in_eV": 3.46, "least_direct_gap_by_G₀W₀_from_PBE_in_eV": 3.73, "excess_of_the_least_direct_gap_over_the_band_gap_by_G₀W₀_from_PBE_in_eV": 0.27}, "notes_on_the_results": {"notes": ["Band gap by G₀W₀: 3.46 eV, indirect, from the zone-boundary point k = (0, 0, 0.5) to a point near k = (0, 0, 0.11). The least direct gap is 3.73 eV, at a point near k = (0, 0, 0.13). Here k is in the reciprocal axes of the conventional cell.", "In PBE, G₀W₀'s two edge states lie 2.25 eV apart. That is about 0.1 eV more than PBE's gap, either because they aren't both PBE's own band edges or because the figure is interpolated. With bare exact exchange in place of PBE's exchange and correlation they would lie 9.0 eV apart, so screening takes back 5.5 eV. The quasiparticles' weights Z are 0.77 at the top and 0.81 at the bottom.", "Convergence: 27 k-points, with the screening and the empty bands cut off at 100 eV, give an unconverged 3.15 eV. Extrapolating the mesh, from 15 and 27 points, changes that by +0.02 eV. Extrapolating the basis, by runs with harder PAW files and cutoffs of up to 260 eV on a coarser mesh, and by a remainder that is fitted to higher cutoffs in small cells, changes it by +0.29 eV. An edge lies between the mesh's points, where the correction is interpolated. The numerical error is about ±0.08 eV, mostly from the basis."], "on_the_method": {"caveats": ["An edge lies between the mesh's points, where the correction is interpolated. The numerical error is about ±0.08 eV, mostly from the basis."], "uncertainty_of_the_calculation": {"band gap": "0.08 eV"}}}, "run_times": {"this_calculation": ["G₀W₀@PBE quasiparticle energies with their ground state, 3 runs (10 atoms): from 80 s (6 k-points, 686 bands, 100 eV screening cutoff) to 3.2 min (15 k-points, 686 bands, 100 eV screening cutoff) on 4 vCPUs (AMD EPYC), summing to 7.0 min.", "G₀W₀@PBE quasiparticle energies with their ground state, 2 runs (10 atoms): 2.0 min (3×3×3 k-mesh, 686 bands, 100 eV screening cutoff) and 4.8 min (6 k-points, 1,388 bands, 165 eV screening cutoff) on 16 vCPUs.", "G₀W₀@PBE quasiparticle energies with their ground state (10 atoms, 6 k-points, 2,686 bands, 260 eV screening cutoff): 7.3 min on 60 vCPUs (AMD EPYC).", "r²SCAN+rVV10 single point with band energies (10 atoms, 36 k-points, bands at 10 k-points): 13 s on 4 vCPUs (Intel Xeon).", "r²SCAN single point, 2 runs (10 atoms): 12 s (36 k-points) and 30 s (144 k-points) on 4 vCPUs (Intel Xeon).", "r²SCAN single point with band energies, 4 runs (10 atoms, 36 k-points): from 7 s (bands at 1 k-point) to 35 s (bands at 64 k-points) on 4 vCPUs (Intel Xeon), summing to 73 s.", "r²SCAN+SOC single point with band energies (10 atoms, 36 k-points, with a search for the band edges over many further k-points): 11 s on 16 vCPUs (AMD EPYC).", "Together these used 9.8 vCPU-hours."]}}